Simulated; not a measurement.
{"formula": "Y2Zn2In", "space_group": "Cmmm", "property": "plasma frequency and Fermi velocity", "method": {"name": "r²SCAN", "program": "The DFT code and BoltzTraP2 26.3.1", "known_error": "In our tests on 28 metals, its plasma frequencies missed the measured ones by 13% in the median and were mostly too high, most of all in the magnets Fe and FeSn, at 1.7 and 2.6 times the measured."}, "notes": ["BoltzTraP2 interpolated the bands from 774 irreducible k-points. The sums over the Fermi surface are at 300 K, without spin–orbit coupling. The plasma frequency is Drude's, unscreened. All electrons are taken to have one mean free path λ, which isn't calculated. Correlations that make electrons heavier are left out."], "values": {"plasma_frequency_eV": 4.24, "rms_fermi_velocity_1e5_m_per_s": 4.65, "resistivity_times_mean_free_path_1e-16_ohm_m2": 13.4, "lowest_plasma_frequency_eV": 3.6, "highest_plasma_frequency_eV": 4.86, "resistivity_times_mean_free_path_along_best_axis_1e-16_ohm_m2": 10.0, "resistivity_times_mean_free_path_along_worst_axis_1e-16_ohm_m2": 18.2}, "structure": {"cell": {"a": 4.366, "b": 14.084, "c": 3.667}, "sites": [["Y", "4i", 0, 0.1267, 0], ["Zn", "4j", 0, 0.2962, 0.5], ["In", "2c", 0.5, 0, 0.5]], "relaxed_in": "r²SCAN", "starting_structure": "a calculated one from the Alexandria database"}, "ground_state": {"method": "r²SCAN", "program": "dft", "energy_above_hull_meV_per_atom": 17, "magnetic_order": "none"}, "notes_on_the_results": {"notes": ["The plasma frequency is 4.86 eV along c, 4.15 along b and 3.60 along a, with a root mean square of 4.24. On their own k-mesh, these sums have 0.72 states per eV and atom at the Fermi level.", "The resistivity times λ is 10.0 × 10⁻¹⁶ Ω m² along c, 14.6 along b and 18.2 along a, with a harmonic mean of 13.4."]}, "run_times": {"this_property": ["r²SCAN single point with band energies, 4 runs (5 atoms, 384 k-points): from 12 s (bands at 132 k-points) to 17 s (bands at 312 k-points) on 4 vCPUs (AMD EPYC), summing to 58 s.", "r²SCAN single point with band energies (5 atoms, 384 k-points, bands at 774 k-points): 8 s on 16 vCPUs (AMD EPYC).", "BoltzTraP2, band interpolation and Boltzmann transport, 3 runs (5 atoms, 5 bands): from 5 s (132 irreducible k-points) to 9 s (774 irreducible k-points) on 4 vCPUs (AMD EPYC), summing to 20 s.", "Together these used 7.3 vCPU-minutes."]}}